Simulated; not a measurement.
{"formula": "Y2RhPt3Al4", "space_group": "P-4m2", "property": "electric field gradients and quadrupole couplings", "method": {"name": "r²SCAN", "program": "dft", "known_error": "These runs use's own PAW data, which differ from the ground state's."}, "notes": ["The gradients are for atoms at rest. Vzz is the tensor's principal value of largest size. A coupling is the size of eQVzz/h, for the isotope's tabulated quadrupole moment Q (Stone, IAEA, INDC(NDS)-0833, 2021). A site's number counts its element's sites in the structure's order.", "Spin–orbit coupling is left out, which can move the gradients at and beside Pt. In our tests it moved some heavy elements' by next to nothing, and Bi's in Bi₂Se₃ by over half.", "At Y, Rh, Al1, Al2 and Al3, a coarser mesh of k-points may change the gradient by up to a quarter, or by 0.04 × 10²¹ V/m² where it is small."], "caution": "Some of these results are doubtful; see the notes after them.", "values": {"sites": {"Y": {"Vzz_1e21_V_per_m2": 3.47, "asymmetry": 0.04}, "Rh": {"Vzz_1e21_V_per_m2": 3.3, "asymmetry": 0.0}, "Pt1": {"Vzz_1e21_V_per_m2": 14.6, "asymmetry": 0.0, "Vzz_axis": "along c"}, "Pt2": {"Vzz_1e21_V_per_m2": 1.94, "asymmetry": 0.5, "Vzz_axis": "along c (towards a neighbouring Al)"}, "Al1": {"Vzz_1e21_V_per_m2": -0.32, "asymmetry": 0.0, "isotope": "27Al", "quadrupole_coupling_size_MHz": 1.14, "highest_NQR_line_MHz": 0.343}, "Al2": {"Vzz_1e21_V_per_m2": -0.27, "asymmetry": 0.0, "isotope": "27Al", "quadrupole_coupling_size_MHz": 0.965, "highest_NQR_line_MHz": 0.289}, "Al3": {"Vzz_1e21_V_per_m2": -1.23, "asymmetry": 0.14, "isotope": "27Al", "quadrupole_coupling_size_MHz": 4.38, "highest_NQR_line_MHz": 1.31}}}, "structure": {"cell": {"a": 4.195, "c": 10.272}, "sites": [["Y", "2g", 0, 0.5, 0.2462], ["Rh", "1a", 0, 0, 0], ["Pt", "1b", 0.5, 0.5, 0], ["Pt", "2g", 0, 0.5, 0.6365], ["Al", "1c", 0.5, 0.5, 0.5], ["Al", "1d", 0, 0, 0.5], ["Al", "2g", 0, 0.5, 0.8745]], "relaxed_in": "r²SCAN", "starting_structure": "a calculated one from the Alexandria database"}, "ground_state": {"method": "r²SCAN", "program": "dft", "energy_above_hull_meV_per_atom": 33, "magnetic_order": "none"}, "notes_on_the_results": {"notes": ["At Pt2, a coarser mesh of k-points changes the gradient by 8%.", "By Löwdin's projections in the DFT code, Pt1's d orbitals hold 9.01 electrons, and dxy + dx²−y² − (dxz + dyz)/2 − dz² is −0.07, with z along the axis of Vzz; Pt2's d orbitals hold 9.06 electrons, and dxy + dx²−y² − (dxz + dyz)/2 − dz² is +0.02, with z along the axis of Vzz. These counts move charge from anions to cations, so they compare only between sites with like neighbours, and to about 0.03 electron. A positive imbalance makes Vzz more positive, but uneven p orbitals, which aren't counted, often outweigh it.", "The gradient at Pt1 and Pt2 is what is left of large parts that cancel.", "We haven't compared a gradient at Pt1 and Pt2 with measurement, so the known error doesn't cover it."]}, "run_times": {"this_property": ["r²SCAN single point with electric field gradients (10 atoms, 2,250 k-points): 76 s on 4 vCPUs (Intel Xeon).", "r²SCAN single point with electric field gradients on a coarser k-mesh as a check (10 atoms, 1,024 k-points): 3.2 min on 4 vCPUs (Intel Xeon).", "r²SCAN single point (10 atoms, 486 k-points): 37 s on 4 vCPUs (Intel Xeon).", "Together these used 20 vCPU-minutes."]}}